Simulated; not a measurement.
{"formula": "Ag2CuRhF6", "space_group": "P2_1/c", "property": "orbital make-up of the electronic states", "method": {"name": "r²SCAN, with Löwdin's projections of the states", "program": "our DFT code", "known_error": "In our tests on 61 crystals, our DFT code and VASP agreed within 0.05 eV on a centre and 1 point on a share nine times in ten, but another choice of orbitals often changes a share by 10 to 60% of itself, and typically moves a centre by 0.1 eV, or by 0.3 for an early metal's d and 0.7 for a metal's p."}, "notes": ["Our DFT code projects the states on free atoms' orbitals, made orthogonal by Löwdin's method, and our own script averages over energy, so counts and shares are approximate.", "A shell's centre is the mean energy of the middle 80% of its filled states, over all its element's atoms, and its marks are the means around their 10% and 90% points. Its count includes its share of the bonds, so a formally empty shell has one too.", "What a shell has below the lowest energy that is counted, as in the 2s bands of N, O and F, is left out, so its count can be short.", "Energies are from the valence-band top, and states are counted down to −12 eV. A shell may have gaps between its marks, so its centre is a mean and needn't be a level. Weight in a distant band can pull a mark far out, and the centre too.", "The shares of the highest filled and the lowest empty state are means over any states that are degenerate with them. Those within 0.3 eV can differ, since a flatter band nearby can outweigh that state.", "The remaining notes are on the crystal's structure and ground state.", "r²SCAN puts Cu's and Ag's filled d levels too high, so such a compound's gap is typically 1 to 2 eV too narrow, and can close."], "caution": "Some of these results are doubtful; see the notes after them.", "values": {"filled_shells": {"Ag 4d": {"electrons_per_atom": 10.0, "centre_eV": -2.57, "lower_mark_eV": -3.9, "upper_mark_eV": -2.2}, "Cu 3d": {"electrons_per_atom": 9.6, "centre_eV": -0.65, "lower_mark_eV": -2.4, "upper_mark_eV": -0.1}, "Rh 4d": {"electrons_per_atom": 7.3, "centre_eV": -2.65, "lower_mark_eV": -7.3, "upper_mark_eV": -1.0}, "F 2p": {"electrons_per_atom": 5.6, "centre_eV": -6.09, "lower_mark_eV": -7.5, "upper_mark_eV": -3.8}}, "shares_within_0.3_eV_of_the_valence_band_top_percent": {"Cu 3d": 81, "F 2p": 9, "Rh 4d": 7, "Ag 4d": 1, "the rest": 3}, "shares_within_0.3_eV_of_the_conduction_band_bottom_percent": {"Rh 4d": 4, "F 2p": 4, "Cu 3d": 1, "the rest": 91}, "shares_of_the_highest_filled_state_percent": {"Cu 3d": 87, "F 2p": 11, "the rest": 2}, "shares_of_the_lowest_empty_state_percent": {"F 2p": 1, "the rest": 98}}, "structure": {"cell": {"a": 5.7, "b": 5.65, "c": 9.772, "beta": 125.39}, "sites": [["Ag", "4e", 0.2386, 0.0431, 0.7483], ["Cu", "2a", 0, 0, 0], ["Rh", "2d", 0.5, 0, 0.5], ["F", "4e", 0.1694, 0.2041, 0.4561], ["F", "4e", 0.2507, 0.7121, 0.4531], ["F", "4e", 0.3422, 0.0126, 0.2531]], "relaxed_in": "r²SCAN", "starting_structure": "a calculated one from the Alexandria database"}, "ground_state": {"method": "r²SCAN", "program": "our DFT code", "energy_above_hull_meV_per_atom": 68, "magnetic_order": "none"}, "notes_on_the_results": {"notes": ["The rest of the states lies in shells that aren't named, such as most elements' outer s, or in no orbital, as between the atoms. At the conduction-band bottom it is so large that the named shells are a poor description. Most metals' empty p shells aren't projected on, so their neighbours' counts and shares take in part of that weight."]}, "run_times": {"this_property": ["Our DFT code, r²SCAN single point with density of states (20 atoms, 100 k-points, 700-point k-mesh for the density of states): 45 s on 16 vCPUs (AMD EPYC)."]}}